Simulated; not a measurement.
{"formula": "La2IrZn3", "space_group": "Cm", "property": "electric field gradients and quadrupole couplings", "method": {"name": "r²SCAN", "program": "dft", "known_error": "These runs use's own PAW data, which differ from the ground state's."}, "notes": ["The gradients are for atoms at rest. Vzz is the tensor's principal value of largest size. A coupling is the size of eQVzz/h, for the isotope's tabulated quadrupole moment Q (Stone, IAEA, INDC(NDS)-0833, 2021). A site's number counts its element's sites in the structure's order.", "Spin–orbit coupling is left out, which can move the gradients at and beside Ir. In our tests it moved some heavy elements' by next to nothing, and Bi's in Bi₂Se₃ by over half."], "caution": "Some of these results are doubtful; see the notes after them.", "values": {"sites": {"La1": {"Vzz_1e21_V_per_m2": 7.6, "asymmetry": 0.73, "isotope": "139La", "quadrupole_coupling_size_MHz": 37.8, "highest_NQR_line_MHz": 7.65}, "La2": {"Vzz_1e21_V_per_m2": 4.12, "asymmetry": 0.11, "isotope": "139La", "quadrupole_coupling_size_MHz": 20.5, "highest_NQR_line_MHz": 4.39}, "Ir": {"Vzz_1e21_V_per_m2": 27.3, "asymmetry": 0.73, "Vzz_axis": "at 72° to its shortest bond (to Zn)", "isotope": "191Ir", "quadrupole_coupling_size_MHz": 539, "highest_NQR_line_MHz": 292}, "Zn1": {"Vzz_1e21_V_per_m2": 2.18, "asymmetry": 0.16, "isotope": "67Zn", "quadrupole_coupling_size_MHz": 6.43, "highest_NQR_line_MHz": 1.92}, "Zn2": {"Vzz_1e21_V_per_m2": 7.31, "asymmetry": 0.52, "isotope": "67Zn", "quadrupole_coupling_size_MHz": 21.6, "highest_NQR_line_MHz": 6.17}, "Zn3": {"Vzz_1e21_V_per_m2": 4.34, "asymmetry": 0.8, "isotope": "67Zn", "quadrupole_coupling_size_MHz": 12.8, "highest_NQR_line_MHz": 3.5}}}, "structure": {"cell": {"a": 10.294, "b": 4.425, "c": 7.285, "beta": 129.06}, "sites": [["La", "2a", 0, 0, 0], ["La", "2a", 0.1088, 0, 0.6049], ["Ir", "2a", 0.4059, 0, 0.6333], ["Zn", "2a", 0.3779, 0, 0.2238], ["Zn", "2a", 0.7156, 0, 0.028], ["Zn", "2a", 0.7336, 0, 0.4153]], "relaxed_in": "r²SCAN", "starting_structure": "a calculated one from the Alexandria database"}, "ground_state": {"method": "r²SCAN", "program": "dft", "energy_above_hull_meV_per_atom": 28, "magnetic_order": "none"}, "notes_on_the_results": {"notes": ["By Löwdin's projections in the DFT code, Ir's d orbitals hold 8.28 electrons, and dxy + dx²−y² − (dxz + dyz)/2 − dz² is +0.01, with z along the axis of Vzz. These counts move charge from anions to cations, so they compare only between sites with like neighbours, and to about 0.03 electron. A positive imbalance makes Vzz more positive, but uneven p orbitals, which aren't counted, often outweigh it.", "The gradient at Ir is less sure than the known error says.", "At La1, La2, Zn1, Zn2 and Zn3, a coarser mesh of k-points may change the gradient by up to a quarter, or by 0.04 × 10²¹ V/m² where it is small.", "Where the asymmetry is near 1, Vzz's sign and axis say little."]}, "run_times": {"this_property": ["r²SCAN single point with electric field gradients (6 atoms, 3,300 k-points): 5.3 min on 4 vCPUs (Intel Xeon).", "r²SCAN single point with electric field gradients on a coarser k-mesh as a check (6 atoms, 1,440 k-points): 63 s on 4 vCPUs (Intel Xeon).", "r²SCAN single point (6 atoms, 672 k-points): 53 s on 4 vCPUs (AMD EPYC).", "Together these used 29 vCPU-minutes."]}}